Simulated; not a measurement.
{"formula": "NiAlGe", "space_group": "F-43m", "property": "relaxed structure and formation energy", "method": {"name": "r²SCAN", "program": "dft", "known_error": "On alloys and other crystals with few anions or none in our tests, it missed measured formation enthalpies by 0.05 eV per atom and volumes by 1.5% on average. Its competing phases and elements may have used any of our builds. Put on one zero, their energies agreed within 0.13 meV per atom in nine of ten, but about one magnetic run in fifty ended in another state."}, "notes": ["A learned potential took the relaxation's first steps, and DFT finished it. No distortion of lower symmetry was looked for, except any that an order of spins or orbitals brings, so the crystal may be unstable against one.", "The hull is built from a list of measured and predicted phases of these elements, in the same method. Most of those were relaxed by a learned potential and then loosely by DFT, which in a few left the potential's cell as it was.", "In our tests the cohesive energies of 22 transition metals missed by 0.4 eV per atom on average, and a compound carries its elements' errors in proportion.", "The states at the Fermi level are averaged over about 0.1 eV.", "The formation energy is relative to ferromagnetic fcc Ni, fcc Al and diamond Ge.", "The relaxed crystal is itself among the listed phases, one from the Materials Project."], "values": {"formation_energy_eV_per_atom": -0.421, "energy_above_hull_meV_per_atom": 30, "cohesive_energy_eV_per_atom": 4.46, "band_gap_eV": 0.0, "states_at_fermi_level_per_eV_per_atom": 0.33, "unenhanced_sommerfeld_coefficient_mJ_per_K2_per_mol_of_atoms": 0.78, "density_g_per_cm3": 6.02, "volume_Å3_per_atom": 14.56, "magnetic_order": "none", "dimensions_of_bonding": 3, "is_polar": false, "nearest_neighbours_Å": {"Ni–Al": 2.42, "Ni–Ge": 2.42}, "neighbours": {"Ni": "4 Al at 2.42 Å and 4 Ge at 2.42 Å", "Al": "4 Ni at 2.42 Å and 6 Ge at 2.80 Å", "Ge": "4 Ni at 2.42 Å and 6 Al at 2.80 Å"}, "shortest_distances_of_other_pairs_Å": {"Ni–Ni": 3.95, "Al–Al": 3.95, "Ge–Ge": 3.95}, "lowest_mixture_of_other_formulas": [{"formula": "NiAl", "space_group": "Pm-3m", "share_of_atoms": 0.667, "formation_energy_eV_per_atom": -0.676, "structure_is_from": "the Materials Project"}, {"formula": "Ge", "share_of_atoms": 0.333}], "energy_above_that_mixture_meV_per_atom": 30}, "structure": {"cell": {"a": 5.591}, "sites": [["Ni", "4a", 0, 0, 0], ["Al", "4c", 0.25, 0.25, 0.25], ["Ge", "4d", 0.75, 0.75, 0.75]], "relaxed_in": "r²SCAN", "before_relaxation": {"source": "a calculated one from the Materials Project", "space_group": "F-43m", "cell": {"a": 5.644}, "sites": [["Ni", "4a", 0, 0, 0], ["Al", "4c", 0.25, 0.25, 0.25], ["Ge", "4d", 0.75, 0.75, 0.75]]}}, "notes_on_the_results": {"notes": ["Learned potentials relaxed some other structures of this formula and put them higher, and DFT didn't calculate them. The nearest is in space group P4/nmm, and is estimated to lie about 85 meV per atom higher.", "No lower state came from starting with parallel spins."]}, "run_times": {"relaxation_and_ground_state": ["The learned potential PET-OMat, first guess at the structure, which DFT may not use (3 atoms): 9 s on 4 vCPUs (AMD EPYC).", "r²SCAN single point, 4 runs (3 atoms): from 2 s (9×9×9 k-mesh, light settings) to 6 s (6×6×6 k-mesh, spin-polarised) on 4 vCPUs, summing to 15 s.", "r²SCAN relaxation, 2 runs (3 atoms, 5 steps): 4 s (1,024 k-points) and 10 s (17×17×17 k-mesh) on 4 vCPUs (Intel Xeon 6975P-C).", "r²SCAN single point with band energies (3 atoms, 1,024 k-points, bands at 177 k-points): 7 s on 4 vCPUs (Intel Xeon Platinum 8259CL).", "Together these used 3.0 vCPU-minutes."]}}